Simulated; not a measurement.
{"formula": "PdSe2Br6", "space_group": "P-1", "property": "spin–orbit splittings at the band edges", "method": {"name": "r²SCAN with spin–orbit coupling", "program": "dft", "known_error": "In our tests on 11 semiconductors with no atom heavier than tellurium, r²SCAN's split-off energies were typically 5% under the measured ones (in Carrier and Wei, arXiv:cond-mat/0403409), while its gaps are usually too narrow, and its spin splittings have had only one test against measurement (Sakano et al., arXiv:1205.3005)."}, "notes": ["The bands, and so the gap, were made self-consistent with spin–orbit coupling, with no atom moved.", "The crystal has an inversion, which with time reversal keeps every level twofold, so no band's spins are split.", "Coordinates of k are in the reciprocal axes of the conventional cell."], "caution": "The crystal's structure or ground state is in some doubt; see the notes after the results.", "values": {"r²SCAN_gap_without_the_coupling_eV": 1.4, "r²SCAN_gap_with_the_coupling_eV": 1.38, "valence_top_at": "zone-boundary point k = (0, 0.5, 0)", "conduction_bottom_at": "near k = (0, 0.21, 0)", "valence_spin_splitting_meV": 0, "valence_spin_splitting_coefficient_α_eV_Å": 0, "conduction_spin_splitting_meV": 0, "conduction_spin_splitting_coefficient_α_eV_Å": 0}, "structure": {"cell": {"a": 4.415, "b": 7.297, "c": 8.862, "alpha": 105.31, "beta": 98.14, "gamma": 93.31}, "sites": [["Pd", "1a", 0, 0, 0], ["Se", "2i", 0.339, 0.2281, 0.2129], ["Br", "2i", 0.0838, 0.5031, 0.2107], ["Br", "2i", 0.249, 0.191, 0.4569], ["Br", "2i", 0.3176, 0.146, 0.8478]], "relaxed_in": "r²SCAN+rVV10", "starting_structure": "a calculated one from the Materials Project"}, "ground_state": {"method": "r²SCAN+rVV10", "program": "dft", "energy_above_hull_meV_per_atom": 4, "magnetic_order": "none"}, "notes_on_the_results": {"notes": ["Without the coupling, neither edge is a threefold level that lies clear of the other bands, so no split-off energy is given.", "The remaining notes are on the crystal's structure and ground state.", "In our tests on crystals of molecules, so narrow a gap in r²SCAN+rVV10 was typically 25 to 40% narrower than HSE06's."]}, "run_times": {"this_property": ["r²SCAN single point (9 atoms, 45 k-points): 10 s on 4 vCPUs (AMD EPYC).", "r²SCAN single point (9 atoms, 160 k-points): 9 s on 16 vCPUs (AMD EPYC).", "r²SCAN single point with band energies (9 atoms, 45 k-points, bands at 130 k-points): 8 s on 16 vCPUs (AMD EPYC).", "r²SCAN single point with band energies, 2 runs (9 atoms, 45 k-points): 11 s (bands at 15 k-points) and 19 s (bands at 62 k-points) on 4 vCPUs (AMD EPYC).", "r²SCAN+SOC single point with band energies (9 atoms, 45 k-points, with a search for the band edges over many further k-points): 12 s on 16 vCPUs (AMD EPYC).", "Together these used 10 vCPU-minutes."]}}